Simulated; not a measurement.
{"formula": "AcAg2O4", "space_group": "C2/c", "property": "refractive index and optical absorption", "method": {"name": "r²SCAN by independent particles, moved to HSE06's gap, without excitons, local fields, phonons or spin–orbit coupling", "program": "dft", "known_error": "We have no test on magnets, and in our tests on 54 other crystals with direct gaps over 1.2 eV, it missed the refractive index measured below the gap by 3% on average."}, "notes": ["Spin–orbit coupling, which is left out, narrows the band gap by an estimated 0.06 eV, and may move the onsets by as much.", "The onsets share the error of HSE06's gap. We have no test on such magnets, and in our tests on 44 magnetic insulators of 3d metals HSE06 missed the measured gap by 0.7 eV on average.", "Coordinates of k are in the reciprocal axes of the conventional cell.", "The remaining notes are on the crystal's structure and ground state.", "r²SCAN can choose the wrong magnetic order, or give one to a crystal that really has none."], "caution": "Some of these results are doubtful; see the notes after them.", "values": {"refractive_index_at_long_wavelengths": 2.66, "electronic_permittivity": 7.06, "refractive_index_at_589_nm": 2.35, "refractive_index_at_589_nm_by_polarisation": {"along a": 2.06, "perpendicular to the ab plane": 2.36, "along b": 2.6}, "birefringence_at_long_wavelengths": 0.457, "birefringence_at_589_nm": 0.537, "abbe_number": null, "onset_of_direct_absorption_at_1_per_μm_eV": 1.68, "onset_above_band_gap_eV": 0.12, "onset_of_direct_absorption_at_10_per_μm_eV": 1.68, "direct_absorption_at_589_nm_per_μm": 18, "efficiency_of_an_ideal_solar_cell_0.5_μm_thick_by_direct_absorption_percent": 26.4}, "structure": {"cell": {"a": 8.664, "b": 10.515, "c": 6.174, "beta": 133.64}, "sites": [["Ag", "4a", 0, 0, 0], ["Ag", "4c", 0.25, 0.25, 0], ["Ac", "4e", 0, 0.3756, 0.25], ["O", "8f", 0.1563, 0.1795, 0.1974], ["O", "8f", 0.2081, 0.4239, 0.093]], "relaxed_in": "r²SCAN", "starting_structure": "a guess, made by putting other elements into another crystal's structure, and relaxing or resizing it with learned potentials"}, "ground_state": {"method": "r²SCAN", "program": "dft", "energy_above_hull_meV_per_atom": 0, "magnetic_order": "antiferromagnetic"}, "notes_on_the_results": {"notes": ["Every transition is moved up by 1.08 eV, which makes the least direct gap 1.68 eV, as in HSE06. The band gap in HSE06 is 1.55 eV, and without phonons nothing is absorbed between the two.", "The transition across r²SCAN's least direct gap, at a point near k = (0.29, 0.81, −0.06), is weak: its Kane energy 2|p|²/m is 0.06 eV, as a mean over polarisations. No transition at that point up to 3.0 eV higher has a mean Kane energy of 1 eV. But absorption is strong just above that gap, so the transition across the least direct gap doesn't describe the edge.", "Up to 9 eV, the mean ε₂, smoothed by 0.1 eV, has peaks of 5.8 at 1.8 eV, 10 at 3.9 eV and 4.4 at 8.1 eV.", "Light of 589 nm lies above the direct gap, so the index there is the real part of a complex one, which we haven't tested and which can change fast with the wavelength. The mean index doesn't rise from 656 nm to 486, where it is 2.54 and 2.45, so it has no Abbe number.", "Sunlight (AM1.5G) offers 27.1 mA/cm² above the band gap of 1.55 eV, of which a film 500 nm thick on a mirror, with no reflection at its front, absorbs 22.9 by direct transitions. With only the radiative loss of a perfect absorber with that gap, a film's efficiency would be 26.4%. That is as uncertain as the absorption near the edge.", "The shift exceeds the gap that it corrects, so the strength of the absorption near the edge is uncertain. Where that absorption is strong, the index is uncertain too, even at long wavelengths. In a magnet one shift for all transitions is crude, and those within an ion's own shell, which colour many such crystals, are missing.", "The remaining notes are on the crystal's structure and ground state.", "Without a U, the gap in r²SCAN of a compound with moments on an open d shell can be several times too narrow."]}, "run_times": {"this_property": ["HSE06 single point with band energies (14 atoms, 32 k-points, bands at 5 k-points, spin-polarised): 60 s on 32 vCPUs (Intel Xeon).", "r²SCAN single point with independent-particle optics, 2 runs (14 atoms, 192 k-points, spin-polarised): 84 s (1 k-point for the optics, 43 empty bands) and 11 min (68 empty bands, k·p interpolation between the k-points) on 16 vCPUs.", "Together these used 3.8 vCPU-hours."]}}